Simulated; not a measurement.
{"formula": "Sc3Cu3GeSi2", "space_group": "P-62m", "property": "phonon-limited electrical resistivity", "method": {"name": "Harmonic phonons and their coupling to the electrons by linear response in r²SCAN, without spin–orbit coupling, and then the Boltzmann equation, whose result our own script scales to the converged plasma energy", "program": "dft", "known_error": "In our tests it gave 0.35 to 1.6 times the measured resistivities of 37 compounds, and typically 0.85 times."}, "notes": ["Ge and Si are ordered here on sites with like surroundings, over which a real sample may mix them at random. The resistivity is the ordered model's. Scattering by disorder is left out, and can far outweigh the phonons', so the disordered alloy's may be many times higher.", "The mesh of phonons stands for a supercell 12 Å wide. The electrons' smearing of 0.4 eV, with which the phonons were calculated, can hide a weak charge-density wave. For the sums over the Fermi surface, the phonons and their coupling were interpolated onto a much denser mesh.", "The resistivity that is given without an axis is the inverse of the conductivity's mean over directions, the mean free path is a mean too, and the plasma energy a root mean square.", "In our tests on 20 superconductors, λ in r²SCAN was typically 1.5 times the value inferred from experiment."], "caution": "Some of these results are doubtful; see the notes after them.", "structure": {"cell": {"a": 6.414, "c": 3.964}, "sites": [["Sc", "3f", 0.4312, 0, 0], ["Cu", "3g", 0.7502, 0, 0.5], ["Ge", "1a", 0, 0, 0], ["Si", "2d", "1/3", "2/3", 0.5]], "relaxed_in": "r²SCAN", "starting_structure": "a calculated one from the Open Quantum Materials Database"}, "values": {"resistivity_300K_microohm_cm": 29, "resistivity_by_axis_300K_microohm_cm": {"a": 45, "c": 17}, "resistivity_rise_300K_percent_per_K": 0.39, "resistivity_77K_microohm_cm": 3.6, "resistivity_of_8nm_wire_along_best_of_three_axes_300K_microohm_cm": 36, "current_weighted_mean_free_path_300K_nm": 16, "drude_lifetime_300K_fs": 35, "electronic_thermal_conductivity_by_wiedemann_franz_300K_W_per_m_K": 25, "plasma_energy_eV": 2.2, "plasma_energy_by_axis_eV": {"a": 1.8, "c": 2.8}, "root_mean_square_fermi_speed_1e6_m_per_s": 0.42, "states_of_both_spins_at_fermi_level_per_eV_per_atom": 0.16, "electron_phonon_coupling_lambda": 0.12, "transport_electron_phonon_coupling": 0.13, "phonon_energy_below_which_half_of_the_transport_coupling_lies_meV": 21, "phonon_energy_below_which_half_of_the_resistivity_at_77K_lies_meV": 15}, "ground_state": {"method": "r²SCAN", "program": "dft", "energy_above_hull_meV_per_atom": 11, "magnetic_order": "none"}, "notes_on_the_results": {"notes": ["In μΩ cm, the resistivity is 1207 times the transport coupling, λ_tr, over the square of the plasma energy in eV, times 0.92 for how fully 300 K excites the phonons, and times 0.98 for the rest: the current favours the states that scatter least, and the bands change within kT of the Fermi level. The rise with temperature and the value at 77 K are by Ziman's formula, which at 77 K lay 10 to 80% above the full Boltzmann equation in our tests.", "The wire is a square one along c, the best of three directions at right angles, whose walls scatter every electron diffusely. Wires in other directions may differ: in our two tests on cubic metals, they gave up to 7% more in NiAl, and about twice as much in ReO₃.", "The mean free path isn't scaled to the converged plasma energy, and its convergence with the mesh for the Fermi surface wasn't checked. With an eighth of the points on the mesh for the Fermi surface, the resistivity comes out within 1%, and the wire's differs by 1%. The full mesh's density of states is within 3% of the converged one. The phonons' own mesh wasn't refined. At q = (0, 0, 0.5) and q = (0.5, 0, 0.5) in the reciprocal axes of the cell that is given, where a distortion would double the primitive cell, the phonons are merely interpolated, so an instability there could be missed."]}, "run_times": {"this_property": ["r²SCAN single point, 2 runs (9 atoms): 13 s (96 k-points) and 43 s (832 k-points) on 4 vCPUs (Intel Xeon).", "r²SCAN relaxation (9 atoms, 360 k-points, 2 steps): 33 s on 4 vCPUs (Intel Xeon).", "r²SCAN DFPT electron–phonon coupling with its ground state, Boltzmann resistivity and Eliashberg equations (9 atoms, 324 k-points, 12-point q-mesh, 6,144-point fine k- and q-mesh): 9.7 min on 60 vCPUs (Intel Xeon).", "Together these used 9.8 vCPU-hours."]}}